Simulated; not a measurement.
{"formula": "Bi2MgO4", "space_group": "C2/m", "property": "point defect", "of": {"defect": "Mg vacancy"}, "method": {"name": "HSE06 supercell at one k-point, with the atoms held where r²SCAN left them after a search in PBEsol, and corrected for its size", "program": "VASP 6.6.1, with our DFT code for the band gap and the permittivities, and pydefect 0.10.1 for the correction"}, "notes": ["Charges from +4 to −2 were calculated, in a supercell of 56 atoms whose images lie 9.5 Å apart. There, at one mean-value k-point, away from Γ, VASP relaxed 37 defect structures with PBEsol, and then, with r²SCAN, the best at each charge that the defect held. A relaxation stops, often at its first step in the second functional, once it is predicted to gain under 4 meV more in the first or 8 meV in the second, and that gain is counted. One that runs out of steps may have up to 50 meV left. The size correction (after Kumagai and Oba) uses a static permittivity of 8 to 42 by axis.", "At a charge of 0 or above, the vacancy's holes can bond the anions around it in many ways. So further starting structures brought those anions together, or moved one towards the empty site. The most promising new structures, if any, were also relaxed in r²SCAN, and count where it finds them clearly lower. A still lower one isn't ruled out.", "Only the nearest neighbours are listed, so longer bonds may be left out.", "In such a compound of Bi, HSE06's gap may be too wide as well as too narrow, and the levels' depths err with it."], "caution": "Some of these results are doubtful; see the notes after them.", "values": {"host_band_gap_eV": 3.23, "stable_charges": null, "transition_levels": [{"charges": "+3/+1", "above_valence_band_eV": null, "below_conduction_band_eV": null}, {"charges": "+1/-2", "above_valence_band_eV": null, "below_conduction_band_eV": null}]}, "structure": {"cell": {"a": 10.306, "b": 3.365, "c": 6.701, "beta": 115.17}, "sites": [["Bi", "4i", 0.2051, 0, 0.2265], ["Mg", "2c", 0, 0, 0.5], ["O", "4i", 0.1679, 0, 0.8056], ["O", "4i", 0.3779, 0, 0.5502]], "relaxed_in": "r²SCAN", "starting_structure": "a calculated one from the Materials Project"}, "ground_state": {"method": "r²SCAN", "program": "our DFT code", "energy_above_hull_meV_per_atom": 49, "magnetic_order": "none"}, "notes_on_the_results": {"notes": ["VASP then ran HSE06 on six of the defect's structures and on the perfect cell, with the atoms held. Those are the states that were stable in r²SCAN or might become so, and the hybrid hasn't tested any other charge. The valence-band top is the perfect cell's highest level, moved by r²SCAN's step from its k-point to the true top, and the gap of 3.2 eV is HSE06's by our DFT code. These values leave out spin–orbit coupling, which narrows the ground state's gap by 0.08 eV.", "The study in r²SCAN has these doubts. The closed shell at a charge of 0 came out unstable beside a stable open one, from whose structure it wasn't started. So a lower form or spin of it may have been missed, and its energy and levels aren't settled. There is only a bound on the energy at a charge of +2, so the levels on either side aren't settled. With the Fermi level at the valence-band top, Bi on Mg's site and a distant vacancy of Bi together cost 2.4 eV less, so there this vacancy may turn into such a pair. The hybrid ran only on its structures, so a level beside a charge of 0 isn't settled here either.", "As the Fermi level rises through the gap, the defect's charge seems to go from +3 to +1, then −2. (+3/+1) isn't settled: at a charge of +2, a further electron may well be held like the one before it, but this method can't show by how much. Whatever that state's energy, the charges +3 and +1 cross 0.45 eV above the valence-band top and 2.78 eV below the conduction-band bottom. The charge of +1 may not be stable at all, since the state at a charge of +2 may lie lower. (+1/−2) isn't settled, and came out 0.84 eV above the valence-band top and 2.39 eV below the conduction-band bottom. It takes more than one electron at once (negative U), and there the charge 0 lies 0.61 eV higher and −1 lies 0.49 eV higher.", "Counting from the valence-band top, the study from r²SCAN's energies, in the same gap, has (+3/+1) unsettled at 0.43 eV; (+1/−2) at 0.70 eV. Not all of that study's levels are settled.", "At a charge of −2, its 6 nearest O (at first 2.04 to 2.21 Å away) move about 0.2 Å outwards. At a charge of +1, with one unpaired electron and 93% of the atoms' spin on two O, one O atom nearby moves 1.4 Å, and then has 1 O at 1.33 Å, while one other O atom moves 0.7 Å. At a charge of +3, with one unpaired electron and 88% of the atoms' spin on three O, one O atom nearby moves 1.9 Å, into the empty site, and then has 2 O at 1.37 Å.", "At a charge of +3, HSE06 leaves a force of 1.5 eV/Å, net of any in the perfect cell, on an atom, so that state might gain up to some tenths of an eV by relaxing.", "The remaining notes are on the crystal's structure and ground state.", "The crystal's relaxation began in space group C2/m with 14 atoms in the primitive cell, and ended within 0.03 Å of a smaller cell in that group.", "Another structure of this formula, one built by analogy with a form of MgSb₂O₄, in space group P4_2/mbc, lies 39 meV per atom below the crystal.", "Without spin–orbit coupling, a wide gap in r²SCAN of an oxide of Bi is typically within about 10% of the measured edge of absorption."], "on_the_method": {"known_error": "This sort of defect wasn't checked systematically, but donors' levels deeper than 0.1 eV were 0.3 eV from measured ones on average, and anion vacancies' 0.5 eV."}}, "run_times": {"this_property": ["Our DFT code, r²SCAN single point, 2 runs (7 atoms): 7 s (108 k-points) and 19 s (450 k-points) on 4 vCPUs.", "Our DFT code, HSE06 single point with band energies (7 atoms, 108 k-points, bands at 3 k-points): 45 s on 16 vCPUs (Intel Xeon).", "Our DFT code, r²SCAN single point with band energies (7 atoms, 225 k-points, bands at 4 k-points): 9 s on 4 vCPUs (Intel Xeon Platinum 8488C).", "Our DFT code, r²SCAN DFPT Γ-point phonons, permittivity and Born charges with their ground state (7 atoms, 108 k-points, further k-points of its own for the field's response): 13 s on 16 vCPUs (AMD EPYC).", "pydefect, finite-size charge corrections, 48 runs: 2 to 6 s each on 4 vCPUs, summing to 2.1 min.", "Its runs, timed or not, include those on the perfect crystal, and the semilocal search for the defect's structures."]}}